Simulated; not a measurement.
{"formula": "Ag2TaV2S6", "space_group": "P-1", "property": "magnetic ground state among collinear orders", "method": {"name": "r²SCAN", "program": "dft", "known_error": "On insulators without a U in our tests, it told rightly whether a magnet has a net moment or is an antiferromagnet in 124 of 135, missed measured ordered moments by 0.4 μB on average, and gave an order to 9 of 22 that really have none. Its competing phases and elements may have used any of our builds. Put on one zero, their energies agreed within 0.13 meV per atom in nine of ten, but about one magnetic run in fifty ended in another state."}, "notes": ["The moments are spins alone, and a site's is that within a sphere whose radius is about 0.4 of its atom's shortest bond.", "The values with spin–orbit coupling rest on a further run, with no atom moved and the spins started along c. All the others leave it out."], "caution": "Some of these results are doubtful; see the notes after them.", "values": {"magnetic_order": "antiferromagnetic", "kind_of_order_is_decided_in_this_method": true, "net_moment_μB_per_formula_unit": 0.0, "site_moments_μB": {"V": [1.82, -1.82]}, "with_spin_orbit": {"sizes_of_spin_moments_μB": {"V": 1.82}}, "without_it_on_the_same_k_points": {"sizes_of_spin_moments_μB": {"V": 1.82}}, "list_of_orders": [{"order": "the ground state's order (spins opposed in none of the V–V pairs at 3.16 Å, all at 3.60 Å, none at 3.65 Å and half at 7.18 Å)", "energy_meV_per_magnetic_atom": -70}, {"order": "spins opposed in none of the V–V pairs at 3.16 Å, all at 3.60 Å, none at 3.65 Å and all at 7.18 Å", "energy_meV_per_magnetic_atom": -70}, {"order": "spins opposed in none of the V–V pairs at 3.16 Å, none at 3.60 Å, all at 3.65 Å and half at 7.18 Å", "energy_meV_per_magnetic_atom": -53}, {"order": "spins opposed in none of the V–V pairs at 3.16 Å, all at 3.60 Å, all at 3.65 Å and none at 7.18 Å", "energy_meV_per_magnetic_atom": -27}, {"order": "parallel spins", "energy_meV_per_magnetic_atom": 0}, {"order": "spins opposed in all of the V–V pairs at 3.16 Å, all at 3.60 Å, all at 3.65 Å and all at 7.18 Å", "energy_meV_per_magnetic_atom": 19.3}]}, "structure": {"cell": {"a": 5.975, "b": 6.003, "c": 7.287, "alpha": 82.07, "beta": 73.96, "gamma": 60.51}, "sites": [["Ag", "2i", 0.2433, 0.2422, 0.4637], ["Ta", "1a", 0, 0, 0], ["V", "2i", 0.3465, 0.3487, 0.9979], ["S", "2i", 0.0738, 0.3343, 0.8022], ["S", "2i", 0.2682, 0.9982, 0.1976], ["S", "2i", 0.3977, 0.6714, 0.7885]], "relaxed_in": "r²SCAN", "starting_structure": "a calculated one from the Alexandria database"}, "ground_state": {"method": "r²SCAN", "program": "dft", "energy_above_hull_meV_per_atom": 33}, "notes_on_the_results": {"notes": ["By their coarse meshes of k-points, the list's energies can be several meV off.", "The crystal's relaxation began in space group C2/m with 11 atoms in the primitive cell, and didn't keep that symmetry.", "Spins are parallel out to 3.16 Å, and opposed in all of the V–V pairs at 3.60 Å and in none at 3.65 Å. The spins form (100) layers 1.6 to 3.5 Å apart, two up and two down.", "This is the lowest state found from 34 collinear starts. The list's distances and energies, per V, are from rougher runs with fewer k-points, on one structure close to the final one. With the two compared states relaxed and with the full k-points, this state lies 121 meV per V below parallel spins. The list leaves out further states, from −25 up. In the list, the states at 0 and +19.3 are metals.", "A start with parallel spins that is relaxed from this order's structure ends 56 meV per V above it. So the larger difference holds a change of structure, and isn't only a coupling of the spins.", "Without a U, the gap in r²SCAN of a compound with moments on an open d shell can be several times too narrow."]}}